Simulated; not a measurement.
{"material": "amorphous SiO₂/largely crystalline HfO₂ with an oxide layer of In, at 3.6×10¹⁴ cations/cm²", "family": "thinner and thicker dipole layers between amorphous silica and largely crystalline hafnia", "design": {"dopant": "In", "codopant": null, "share": 50, "cations": 4}, "added_cations_1e14_per_cm2": {"In": 3.63}, "method": "Learned potentials made this structure. NEP89 quenched the two films, and PET-MAD relaxed them, and then, with every mass set to 25 u, melted the middle of the stack at 5000 K, held it at 3200 K for 4.5 ps, cooled it to 1400 K in 9 ps and then to 100 K, and relaxed it. r²SCAN at 500 eV (PAW, Γ point, dipole correction) then relaxed it for up to 12 steps, towards 0.12 eV/Å. Atoms tagged 0 stayed where the potentials put them, and those tagged 2 moved as one body. The undoped stacks' and crystalline oxides' values were calculated beforehand in the DFT code, with the same PAW files. A threshold shift is the vacuum step of a blank, which is the same stack with a layer of HfO₂, less this stack's. The blank's layer has as many cations as this one. What HSE06 adds to the blank is taken from a blank with eight. No cell was tested for whether bonds still join the silica to the hafnia.", "check_against_measurements": "At this dose the method failed its check. With La, Al and Y, mean shifts from the blank were 0.165 V off, where predicting no shift gives 0.166, though the three came out in the measured order. From the stack with no layer, which wasn't the check's zero, they were 0.05 V off. The measured values were interpolated or scaled from other doses, and the other elements and quantities are unchecked at this one. No measured shift was compared for In.", "limits": "There is no silicon channel, gate metal or fixed charge, and the layer was put at the interface by hand. The potentials have no explicit long-range electrostatics. PET-MAD's energies favour large dipoles more than r²SCAN's do, so it probably exaggerates differences between layers. The slab's free faces can set its gap. The melt's height is fixed by an assumed volume for each oxide, which the added thickness mostly repeats.", "note": "This is one small glass. Its step scatters from glass to glass by 0.6 to 1.2 V, depending on the layer, so only the mean of many is a prediction. A state's shares are as the DFT code divides it among the atoms, and another division would give other shares.", "zero_of_the_shifts": "The blank only adds HfO₂ to HfO₂, which should shift nothing, yet its vacuum step lies 0.21 ± 0.05 V from that of the stack with no layer, for an unknown cause. So the zero of these shifts is unsure by about that much, and those from the blank were mostly more negative than the measured ones. This layer's mean shift is negative from the blank and positive from the stack with no layer, so the calculation doesn't show which way it moves a threshold.", "threshold_shift_of_all_cells_V": {"mean": -0.152, "standard_error": 0.062, "cells": 127, "mean_from_the_stack_with_no_layer": 0.06}, "r2SCAN": {"vacuum_step_hafnia_less_silica_eV": -1.659, "slab_gap_eV": 3.654, "highest_filled_state_shares": {"Si": 0.02, "O": 0.96, "Hf": 0.01, "In": 0.01}, "lowest_empty_state_shares": {"Si": 0.02, "O": 0.55, "Hf": 0.1, "In": 0.32}, "threshold_shift_V": 0.427, "largest_force_left_eV_per_angstrom": 0.064, "dopants": {"In": {"effective_coordination_number": 4.16, "oxygen_bond_angstrom": 2.074, "share_of_its_oxygens_on_Si": 0.47, "share_of_its_oxygens_on_Hf": 0.67}}, "Si_O_Si_bridges": 43, "oxygens_on_one_Si": 10, "O_O_bonds": 0}, "structure_from_the_learned_potentials": {"cell_angstrom": [10.5, 10.5, 28.0], "elements": "Si Si O O Si O Si O Si Si O O O O O O Si O O Si O O Si O O O O O Si O O O O Si O O Si Si O O Si O Si Si O O Si Si O O O O O O Si O O O O O O O Si O O Si O Si Si O O Si O O O Hf Hf O Hf Hf O Hf Hf O O O O O O Hf O O O O O O O O O Hf Hf O O O Hf Hf O O O Hf O O O O Hf O Hf O O Hf Hf O Hf Hf Hf Hf O O O O O Hf O Hf O O O O O Hf O O O Hf In O O O O In In In O O", "tags": "1010111100011110001000011011000000011001111000111010100111000110000100011122122211121221221112212221211211121222212111221211212111222211212111221111111111", "positions_angstrom": [[1.157, 3.89, 11.894], [3.743, 7.962, 6.299], [0.816, 9.481, 12.627], [6.683, 7.696, 8.194], [2.754, 5.688, 13.651], [1.176, 7.761, 9.656], [5.063, 0.408, 12.454], [2.73, 5.636, 9.348], [7.82, 4.75, 7.352], [2.595, 2.684, 7.629], [5.491, 1.182, 6.466], [2.457, 2.911, 11.961], [7.792, 7.059, 12.918], [6.05, 10.388, 13.593], [5.653, 10.398, 10.978], [7.615, 5.301, 8.871], [2.109, 6.927, 8.609], [10.08, 1.79, 8.465], [6.564, 6.658, 10.664], [6.416, 6.373, 9.079], [4.412, 10.348, 8.428], [3.906, 3.559, 7.948], [4.159, 0.345, 6.891], [9.791, 9.517, 10.454], [2.014, 5.704, 15.108], [9.396, 4.462, 7.189], [3.956, 4.586, 13.653], [4.005, 1.623, 10.279], [6.806, 7.455, 6.582], [1.114, 6.364, 7.477], [6.284, 1.548, 8.962], [2.072, 2.208, 9.065], [2.573, 7.153, 5.447], [4.028, 4.717, 9.069], [5.128, 5.672, 8.416], [7.932, 2.79, 13.078], [10.069, 8.106, 9.728], [6.64, 1.864, 7.396], [7.368, 5.939, 6.327], [1.701, 5.327, 12.421], [8.923, 4.001, 12.965], [3.217, 5.724, 18.47], [10.345, 10.393, 11.679], [9.496, 8.738, 6.654], [3.752, 9.564, 5.999], [1.523, 3.654, 6.955], [3.962, 2.789, 11.39], [0.584, 2.217, 9.692], [4.426, 4.116, 10.541], [0.493, 5.216, 5.259], [8.441, 4.869, 11.667], [6.892, 3.44, 7.119], [10.46, 3.456, 12.888], [9.544, 8.254, 8.216], [1.056, 6.641, 5.885], [9.218, 7.041, 10.576], [0.436, 1.195, 10.948], [0.493, 3.701, 10.387], [3.296, 7.754, 7.864], [2.926, 1.389, 6.738], [8.011, 1.134, 6.999], [9.284, 0.164, 12.909], [8.548, 6.624, 14.306], [10.473, 7.84, 5.702], [5.292, 7.533, 5.967], [9.605, 1.288, 6.971], [10.063, 10.273, 6.589], [5.115, 0.664, 9.654], [0.107, 3.94, 6.251], [7.954, 8.522, 6.112], [10.096, 2.412, 5.863], [7.994, 6.403, 11.438], [5.786, 2.463, 18.994], [0.617, 9.34, 19.07], [1.918, 4.098, 20.924], [8.637, 0.597, 22.306], [6.927, 2.522, 17.288], [4.636, 7.602, 20.73], [3.391, 0.599, 22.315], [6.052, 2.348, 21.205], [4.96, 2.123, 12.538], [1.915, 9.383, 17.28], [1.913, 2.257, 17.492], [9.888, 4.101, 20.72], [0.497, 2.36, 19.09], [9.887, 0.6, 20.723], [4.687, 2.352, 22.682], [9.833, 7.614, 14.356], [4.636, 0.602, 20.728], [0.804, 5.849, 21.205], [3.232, 2.353, 18.981], [0.488, 7.624, 17.054], [8.476, 10.196, 15.446], [9.885, 7.6, 20.72], [1.917, 7.601, 20.925], [5.738, 9.323, 19.138], [9.935, 2.351, 22.68], [7.495, 9.35, 22.729], [7.494, 5.845, 22.734], [10.146, 9.488, 14.449], [6.051, 9.349, 21.207], [5.698, 4.291, 16.975], [7.736, 6.865, 15.685], [2.244, 2.349, 22.741], [9.815, 7.632, 18.661], [9.778, 0.509, 18.629], [3.349, 3.449, 16.653], [2.245, 9.35, 22.74], [3.122, 0.593, 17.053], [3.389, 7.599, 22.317], [7.166, 0.599, 20.914], [4.637, 4.106, 20.73], [1.916, 0.599, 20.927], [0.548, 0.642, 17.108], [0.804, 2.348, 21.209], [8.561, 2.022, 18.349], [7.0, 5.866, 17.32], [5.739, 5.826, 19.053], [9.936, 9.345, 22.68], [8.64, 7.595, 22.306], [9.777, 4.123, 18.52], [7.493, 2.346, 22.728], [4.539, 0.501, 18.612], [4.437, 7.648, 18.585], [0.803, 9.348, 21.208], [1.77, 6.006, 17.022], [7.167, 4.099, 20.915], [5.885, 7.654, 17.162], [8.665, 9.299, 18.2], [6.438, 2.366, 15.343], [7.163, 7.597, 20.922], [3.389, 4.099, 22.316], [9.935, 5.846, 22.677], [8.64, 4.096, 22.304], [0.5, 5.845, 19.021], [0.754, 4.06, 17.17], [4.686, 5.85, 22.692], [1.514, 9.474, 15.202], [2.243, 5.85, 22.736], [4.352, 4.08, 18.572], [3.402, 7.12, 13.334], [8.912, 5.052, 14.228], [4.688, 9.351, 22.686], [6.049, 5.846, 21.213], [7.075, 9.311, 16.81], [3.556, 10.458, 12.683], [6.088, 0.578, 17.246], [8.242, 4.159, 17.164], [8.492, 6.15, 18.605], [4.726, 3.402, 15.018], [7.596, 1.086, 14.016], [2.659, 8.921, 13.503], [3.282, 9.358, 18.846], [3.056, 7.705, 16.98]]}, "structure_after_r2SCAN": {"cell_angstrom": [10.5, 10.5, 28.0], "elements": "Si Si O O Si O Si O Si Si O O O O O O Si O O Si O O Si O O O O O Si O O O O Si O O Si Si O O Si O Si Si O O Si Si O O O O O O Si O O O O O O O Si O O Si O Si Si O O Si O O O Hf Hf O Hf Hf O Hf Hf O O O O O O Hf O O O O O O O O O Hf Hf O O O Hf Hf O O O Hf O O O O Hf O Hf O O Hf Hf O Hf Hf Hf Hf O O O O O Hf O Hf O O O O O Hf O O O Hf In O O O O In In In O O", "tags": "1010111100011110001000011011000000011001111000111010100111000110000100011122122211121221221112212221211211121222212111221211212111222211212111221111111111", "positions_angstrom": [[1.195, 3.965, 11.813], [3.743, 7.962, 6.299], [0.874, 9.486, 12.496], [6.683, 7.696, 8.194], [2.897, 5.72, 13.447], [1.183, 7.759, 9.659], [5.077, 0.42, 12.439], [2.725, 5.627, 9.338], [7.82, 4.75, 7.352], [2.595, 2.684, 7.629], [5.491, 1.182, 6.466], [2.455, 2.935, 11.931], [7.736, 7.092, 12.916], [6.067, 10.401, 13.571], [5.674, 10.42, 10.971], [7.615, 5.301, 8.871], [2.109, 6.927, 8.609], [10.08, 1.79, 8.465], [6.545, 6.681, 10.658], [6.416, 6.373, 9.079], [4.412, 10.348, 8.428], [3.906, 3.559, 7.948], [4.159, 0.345, 6.891], [9.859, 9.607, 10.332], [2.141, 5.718, 14.893], [9.396, 4.462, 7.189], [4.086, 4.612, 13.434], [4.018, 1.633, 10.294], [6.806, 7.455, 6.582], [1.114, 6.364, 7.477], [6.284, 1.548, 8.962], [2.072, 2.208, 9.065], [2.573, 7.153, 5.447], [4.028, 4.717, 9.069], [5.128, 5.672, 8.416], [8.055, 2.751, 12.889], [10.086, 8.142, 9.712], [6.64, 1.864, 7.396], [7.368, 5.939, 6.327], [1.812, 5.401, 12.239], [8.948, 4.041, 12.885], [3.275, 5.675, 18.216], [10.393, 10.424, 11.592], [9.496, 8.738, 6.654], [3.752, 9.564, 5.999], [1.523, 3.654, 6.955], [3.968, 2.817, 11.384], [0.58, 2.256, 9.67], [4.449, 4.123, 10.53], [0.493, 5.216, 5.259], [8.462, 4.943, 11.62], [6.892, 3.44, 7.119], [10.524, 3.616, 12.862], [9.544, 8.254, 8.216], [1.056, 6.641, 5.885], [9.196, 7.157, 10.612], [0.443, 1.284, 10.959], [0.501, 3.757, 10.328], [3.296, 7.754, 7.864], [2.926, 1.389, 6.738], [8.011, 1.134, 6.999], [9.324, 0.128, 12.816], [8.603, 6.656, 14.228], [10.473, 7.84, 5.702], [5.292, 7.533, 5.967], [9.605, 1.288, 6.971], [10.063, 10.273, 6.589], [5.116, 0.672, 9.648], [0.107, 3.94, 6.251], [7.954, 8.522, 6.112], [10.096, 2.412, 5.863], [7.974, 6.468, 11.427], [5.83, 2.432, 18.76], [0.663, 9.304, 18.835], [1.968, 4.07, 20.68], [8.688, 0.569, 22.062], [6.987, 2.489, 17.07], [4.687, 7.574, 20.487], [3.441, 0.571, 22.072], [6.102, 2.32, 20.961], [4.961, 2.151, 12.556], [1.97, 9.356, 17.094], [1.969, 2.223, 17.232], [9.939, 4.073, 20.476], [0.548, 2.326, 18.839], [9.938, 0.572, 20.48], [4.737, 2.324, 22.438], [9.934, 7.573, 14.136], [4.687, 0.575, 20.484], [0.855, 5.821, 20.962], [3.259, 2.338, 18.743], [0.518, 7.595, 16.813], [8.554, 10.167, 15.306], [9.936, 7.572, 20.477], [1.968, 7.573, 20.682], [5.803, 9.29, 18.876], [9.986, 2.324, 22.436], [7.546, 9.322, 22.486], [7.545, 5.817, 22.491], [10.221, 9.453, 14.326], [6.102, 9.321, 20.964], [5.765, 4.261, 16.752], [7.921, 6.99, 15.658], [2.295, 2.321, 22.497], [9.841, 7.6, 18.418], [9.82, 0.472, 18.386], [3.436, 3.365, 16.39], [2.296, 9.322, 22.496], [3.172, 0.552, 16.84], [3.44, 7.571, 22.073], [7.217, 0.571, 20.67], [4.687, 4.078, 20.486], [1.967, 0.571, 20.683], [0.588, 0.605, 16.857], [0.854, 2.321, 20.965], [8.606, 1.969, 18.116], [7.058, 5.828, 17.141], [5.792, 5.796, 18.827], [9.986, 9.317, 22.436], [8.691, 7.567, 22.063], [9.857, 4.094, 18.29], [7.544, 2.318, 22.485], [4.593, 0.472, 18.371], [4.476, 7.604, 18.349], [0.854, 9.32, 20.965], [1.818, 5.994, 16.794], [7.218, 4.071, 20.671], [5.89, 7.589, 16.917], [8.698, 9.267, 18.006], [6.559, 2.385, 15.124], [7.214, 7.569, 20.678], [3.44, 4.071, 22.072], [9.986, 5.818, 22.433], [8.69, 4.068, 22.061], [0.561, 5.824, 18.777], [0.822, 4.04, 16.927], [4.737, 5.822, 22.448], [1.597, 9.432, 15.033], [2.294, 5.822, 22.492], [4.402, 4.035, 18.327], [3.563, 7.147, 13.136], [8.832, 5.054, 14.183], [4.739, 9.324, 22.442], [6.1, 5.819, 20.969], [7.108, 9.252, 16.603], [3.562, 10.516, 12.656], [6.125, 0.554, 16.999], [8.308, 4.132, 16.976], [8.536, 6.106, 18.439], [4.792, 3.322, 14.754], [7.683, 1.062, 13.87], [2.712, 8.892, 13.342], [3.342, 9.33, 18.638], [3.092, 7.682, 16.777]]}, "run_times": ["melt and quench of 2 cells with the learned potential PET-MAD, 64 runs (154 atoms): 1,990 to 5,156 s each on 4 vCPUs (AMD EPYC, Intel Xeon).", "r²SCAN relaxation, 127 runs (154 atoms): 94 to 569 s each on 16 vCPUs (AMD EPYC, Intel Xeon).", "HSE06 single point, 4 runs (154 atoms): 332 to 412 s each on 16 vCPUs (AMD EPYC)."]}